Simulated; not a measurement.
{"formula": "V6PtGe", "space_group": "Pm-3", "property": "altermagnetism and spin splitting", "method": {"name": "r²SCAN", "program": "dft", "known_error": "Its classing of a given order agreed with a second analysis for all 137 antiferromagnets in our tests, so it is as sure as the calculated order and structure."}, "notes": ["The values leave out spin–orbit coupling."], "caution": "The crystal's structure or ground state is in some doubt; see the notes after the results.", "structure": {"cell": {"a": 4.774}, "sites": [["V", "6f", 0.2498, 0, 0.5], ["Pt", "1a", 0, 0, 0], ["Ge", "1b", 0.5, 0.5, 0.5]], "relaxed_in": "r²SCAN", "starting_structure": "a calculated one, made by putting other elements into a structure from the Materials Project or the Crystallography Open Database and relaxing it with the learned potential PET-OMat"}, "values": {"is_altermagnet": false, "largest_spin_moment_within_a_sphere_μB": 0.54}, "ground_state": {"method": "r²SCAN", "program": "dft", "energy_above_hull_meV_per_atom": 17, "magnetic_order": "antiferromagnetic", "kind_of_order_is_decided_in_this_method": false}, "notes_on_the_results": {"notes": ["In the calculated order, spins are opposed in all of the V–V pairs at 2.39 Å and in half at 2.92 Å. The real crystal's pattern can be another.", "It isn't an altermagnet, since an inversion takes one spin's atoms to the other's, which makes the two spins' bands the same at every k-point. None of the orders that were searched is one.", "The remaining notes are on the crystal's structure and ground state.", "The magnetic order is undecided, since the lowest states are too close to rank with confidence. DFT often gives a metal weak moments that the real one lacks, so this one's may not be real.", "In its magnetic order, a distortion strains the crystal by up to 0.3% and shifts atoms by up to 0.01 Å, which is averaged out in the structure that is given."]}}